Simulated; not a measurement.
{"formula": "Ti2AlC", "space_group": "P6_3/mmc", "property": "the optical frequencies, with the atoms that move in each", "method": {"name": "lattice dynamics at Γ, starting from the crystal as relaxed in r²SCAN0", "program": "our DFT code", "run_in": "r²SCAN0", "as_run": ["Our DFT code calculated the vibrations at Γ from displacements in r²SCAN0, for the relaxed crystal, in its magnetic order. No second code here has checked a metal's vibrations in a hybrid."], "in_general": "The harmonic frequencies at the zone centre of the primitive cell are calculated in the ground state's own method and magnetic order, for a metal or an insulator. They leave out the longitudinal shift, anharmonicity and the rest of the zone, so they can't show that a crystal is stable. Against 15 or more crystals' measurements, r²SCAN's and HSE06's highest frequency was typically 2 or 3% off, more if soft. Our DFT code gives the force constants, or VASP the forces on displaced atoms, from which our own scripts take them. The scripts impose the crystal's symmetry and the acoustic sum rule, and find the modes."}, "structure": {"cell": {"a": 3.039, "c": 13.629}, "sites": [["Ti", "4f", "1/3", "2/3", 0.5834], ["Al", "2c", "1/3", "2/3", 0.25], ["C", "2a", 0, 0, 0]], "relaxed_in": "r²SCAN0", "starting_structure": "a calculated one from the Materials Project"}, "values": {"lowest_optical_vibration_at_Γ_in_cm⁻¹": 104, "highest_vibration_at_Γ_without_the_longitudinal_shift_in_cm⁻¹": 671}, "notes_on_the_results": {"notes": ["Our DFT code calculated the vibrations at Γ from displacements in r²SCAN0, for the relaxed crystal, in its magnetic order. No second code here has checked a metal's vibrations in a hybrid.", "Optical vibrations at Γ in cm⁻¹, each with the element that has the largest share of its kinetic energy: 104 (×2, 89% Ti), 155 (91% Ti), 159 (×2, 94% Al), 189 (×2, 80% Al), 269 (81% Al), 283 (×2, 100% Ti), 284 (×2, 94% Ti), 329 (79% Al), 395 (100% Ti), 427 (81% Ti), 614 (91% C), 626 (91% C), 670 (×2, 89% C), 671 (×2, 89% C).", "Each element's frequency in cm⁻¹, if one of its atoms moved in every primitive cell, all in step, with the other atoms held, as a root mean square over sites and directions: Ti 285, Al 222 and C 620. That leaves out the forces between an atom and its own copies, the nearest 3.0 Å away, so an atom that moved alone could be far faster. The root mean square of all the frequencies at Γ, with the three acoustic ones as zero, is 386 cm⁻¹."]}, "run_times": {"this_calculation": ["Our DFT code, r²SCAN0 finite-difference Γ-point phonons with their ground state (8 atoms, 1,024 k-points, spin-polarised): 71 min on 32 vCPUs (Intel Xeon).", "Our DFT code, r²SCAN single point with band energies (8 atoms, 507 k-points, bands at 174 k-points): 6 s on 4 vCPUs (AMD EPYC).", "Together these used 38 vCPU-hours."]}}